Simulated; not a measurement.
{"formula": "Zn2MnPd2O8", "space_group": "C2/m", "property": "band gap and magnetic moments under pressure", "method": {"name": "r²SCAN, from cells of slightly less and more volume with the shape and atoms relaxed, at 0 K", "program": "dft", "known_error": "In our tests of r²SCAN on nine mostly stiff crystals without moments, the gap's dE/d ln V was on average 1.0 eV from the measured one and its dE/dP 7 meV per GPa, though a soft crystal's error per GPa can be many times that, and those tests say nothing of a magnet's slopes."}, "notes": ["The remaining notes are on the crystal's structure and ground state.", "r²SCAN can choose the wrong magnetic order, or give one to a crystal that really has none."], "caution": "The crystal's structure or ground state is in some doubt; see the notes after the results.", "values": {"gap_slope_with_pressure_meV_per_GPa": 15.3, "gap_slope_with_log_volume_eV": -2.27, "least_direct_gap_slope_with_log_volume_eV": -2.08, "log_moment_slope_with_log_volume": 0.24, "hydrostatic_bulk_modulus_GPa": 148}, "structure": {"cell": {"a": 9.649, "b": 5.927, "c": 5.028, "beta": 100.17}, "sites": [["Zn", "4i", 0.2981, 0, 0.9238], ["Mn", "2a", 0, 0, 0], ["Pd", "4h", 0, 0.2504, 0.5], ["O", "4i", 0.105, 0, 0.3533], ["O", "4i", 0.3886, 0, 0.6099], ["O", "8j", 0.1176, 0.2223, 0.8734]], "relaxed_in": "r²SCAN", "starting_structure": "a calculated one, made by putting other elements into a structure from the Materials Project or the Crystallography Open Database and relaxing it with the learned potential PET-OMat"}, "ground_state": {"method": "r²SCAN", "program": "dft", "energy_above_hull_meV_per_atom": 39, "band_gap_eV": 1.31, "magnetic_order": "antiferromagnetic"}, "notes_on_the_results": {"notes": ["With 2% less and more volume (steps of 0.02 in ln V), and the shape and atoms relaxed, in the same magnetic order, the pressure changes by +3.09 and −2.85 GPa, which is a bulk modulus of 148 GPa. Each 1% of volume changes a by 0.56%, b by 0.25% and c by 0.23%, and the angles too.", "The r²SCAN gap changes by +45 meV when squeezed and by −45 meV when stretched, so dE/d ln V is −2.27 eV and dE/dP is 15.3 meV per GPa.", "The least direct gap changes by +41 meV when squeezed and by −42 meV when stretched, so its dE/d ln V is −2.08 eV and its dE/dP is 14.0 meV per GPa.", "The integral of the spin density's size, which is 0.26 μB per atom, changes by −0.47% when squeezed and by +0.49% when stretched, so d ln m/d ln V is 0.24.", "The remaining notes are on the crystal's structure and ground state.", "Without a U, the gap in r²SCAN of a compound with moments on an open d shell can be several times too narrow."]}, "run_times": {"this_property": ["r²SCAN relaxation in a fixed cell, 11 runs (26 atoms, 160 k-points, spin-polarised): from 27 s (3 steps) to 2.6 min (5 steps) on 16 vCPUs, summing to 11 min.", "r²SCAN single point with band energies, 3 runs (26 atoms, 160 k-points, bands at 62 k-points, spin-polarised): 23 to 65 s each on 16 vCPUs, summing to 1.9 min.", "Together these used 3.5 vCPU-hours."]}}